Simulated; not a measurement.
{"what": "One Ar atom of 15 eV hits bare GaN(10-10), along the normal, as an ion from a plasma would", "aimed_at": "a point 0.1 Å from the highest Ga atom", "series": "Other records change one of the energy, the projectile, the angle, the aim and the surface.", "method": "Born–Oppenheimer dynamics on r²SCAN forces from plane-wave PAW DFT in VASP, at a cutoff of 400 eV, with the PAW files Ga_d_GW, N_GW_new and Ar_GW, the Γ point, Gaussian smearing of 0.08 eV and no dipole correction. Our script moved the atoms by velocity Verlet, with a varying time step. The slab was relaxed in r²SCAN, to forces of 0.03 eV/Å, and starts at rest, with no thermal or zero-point motion. The Ar arrives as a neutral atom with 15 eV far from the surface, and stands for an ion that has been neutralised on its way in. The atoms at the slab's back are on weak springs, with friction and a mass of at least 16 daltons, so that they take up the shock as a deep solid would. Atoms over 5.6 Å to the side of the first contact have a weaker friction, which takes up what would have spread sideways, unless the projectile has touched them or they're off their sites. Spin-polarised states are tried as atoms come loose. They're also tried every 70 steps while a bond is broken. From 95 fs on, up to 32 more trials come every four steps while a recoil of B, C, N, O, S, Se, Mo or W that has been torn from its bonds has no moment, or has come back with a high spin (when a lower one is tried), and up to 20 of them every ten steps while a bond is broken and there's no spin. A torn recoil counts as loose. If a trial's state is lower, and the atom or group that gains the moment is loose, that gets the difference back as motion, having been pulled back by too high a state. Otherwise the difference is lost. Whatever comes clear of the slab is taken out of the cell, and its energy is corrected for the rest of its way by calculating it and the slab apart. The run ends 60 fs after the last atom had 1 eV or was on its way out, or at a limit of time or steps. It goes on for up to 510 fs after the hardest collision while a halogen, or a projectile heavier than He, is driven in and most of the energy is potential, since it may then rebound. This one first stopped at 154 fs, and was continued in case a displaced atom had been slow only at its turning point. If a bond has changed, an atom other than H is over 2 Å from its place, or the slab has gained or lost an atom, it's then relaxed with its back held, which is a sudden quench.", "surface": "The slab was cut from the bulk crystal, with 4 bilayers and a bare, relaxed back. The lowest 2 are held. For this impact it was repeated sideways, to 2 times the area and thickened by 2.8 Å of its crystal. The cell is Ga₁₂₀N₁₂₀, over 197 Å², and 11.9 Å thick. Here only 48 atoms count as its back, and the rest are free.", "known_errors": "This is one trajectory, and no yield or mean. The first collision changes smoothly with the aim and the energy, but what leaves and what damage stays can change wholly with a shift of a few tenths of an Å, as a real surface's vibrations would bring. The surface is undamaged, where one under a plasma is soon disordered. The electrons stay in their ground state, so an ion's neutralisation energy and any heating of the electrons are left out. The usual cells' sizes and frictions were tested with the learned potential NEP89 and a ZBL repulsion, on 780 impacts of Ar at 25 to 75 eV on 13 surfaces, against cells of about 800 to 1,500 atoms, which for the amorphous ones were wider but no deeper. The projectile's fate was the same in 97%, and the energy that it kept differed by a mean 0.4% of the impact's. Where either cell lost an atom off its top, both lost as many in about 70%. The counts of broken bonds differed by 28% of their mean. This sort of impact hasn't been checked against measurements.", "depths": "Depths count down from the host's top, which is the highest atom of its own elements in the slab at rest, outside any loose molecule, and are negative above that. Bonds are judged by distance.", "first_atoms_near_the_line_of_flight_in_r²SCAN": [{"atom": "Ga", "depth_Å": 0.27, "off_the_line_by_Å": 0.1, "bonded_to": "3 N", "its_shortest_bond_Å": 1.81, "Bader_charge_e": 1.49}, {"atom": "N", "depth_Å": 0.0, "off_the_line_by_Å": 1.81, "bonded_to": "3 Ga", "its_shortest_bond_Å": 1.81, "Bader_charge_e": -1.52}, {"atom": "N", "depth_Å": 0.91, "off_the_line_by_Å": 1.69, "bonded_to": "4 Ga", "its_shortest_bond_Å": 1.9, "Bader_charge_e": -1.56}, {"atom": "N", "depth_Å": 0.91, "off_the_line_by_Å": 1.87, "bonded_to": "4 Ga", "its_shortest_bond_Å": 1.9, "Bader_charge_e": -1.56}], "outcome_in_r²SCAN": "The Ar is reflected, and keeps 3.07 eV (20.5% of its energy). Nothing else leaves within 544 fs. No bond is left broken or new.", "the_trajectory_in_r²SCAN": {"fs": 544, "steps": 206, "the_projectile's_greatest_depth_Å": -1.15, "its_closest_approaches_Å": {"Ga": 1.56, "N": 2.33}, "what_came_clear": [{"what": "Ar", "through": "the top", "clear_after_fs": 95, "kinetic_energy_far_away_eV": 3.07, "degrees_from_the_normal": 27, "turned_by_degrees": 153, "cost_of_the_rest_of_its_way_when_taken_out_eV": 0.03}], "greatest_kinetic_energy_of_one_of_the_slab's_atoms_eV": {"Ga": {"in_the_trajectory": 9.4, "from_a_head-on_collision_of_two_free_atoms": 13.89}, "N": {"in_the_trajectory": 0.74, "from_a_head-on_collision_of_two_free_atoms": 11.53}}, "where_the_energy_is_at_the_end_eV": {"the_motion_of_all_that_left": 3.07, "the_motion_of_all_that_stayed": 4.57, "potential_energy": 3.9, "taken_up_by_friction": 3.73, "lost_by_the_total's_error": -0.26}, "some_steps": {"columns": ["fs", "the projectile's depth, Å", "its kinetic energy, eV", "its nearest atom, Å", "the slab's kinetic energy, eV", "the potential energy, eV"], "rows": [[1.3, -3.64, 15.03, "Ga 3.91", 0.0, -0.03], [8.9, -2.99, 15.06, "Ga 3.26", 0.0, -0.03], [16.5, -2.34, 14.88, "Ga 2.61", 0.0, 0.17], [24.2, -1.71, 12.91, "Ga 1.98", 0.05, 2.07], [32.3, -1.2, 2.26, "Ga 1.56", 2.5, 10.38], [41.0, -1.23, 1.62, "Ga 1.96", 9.61, 3.8], [58.2, -1.76, 2.99, "N 3.07", 7.22, 4.9], [75.0, -2.33, 3.11, "N 3.62", 4.64, 7.38], [91.8, -2.91, 3.1, "N 3.86", 4.39, 7.63], [133.9, null, null, null, 2.95, 9.08], [512.9, null, null, null, 4.95, 3.91]]}}, "the_hardest_collision": {"about": "The step with the greatest force on the projectile, before anything had left. Its potential energy counts from the slab at rest and the projectile far away, and is a single point in each method on r²SCAN's structures.", "fs": 32.3, "depth_Å": -1.2, "nearest_atom": "Ga", "distance_Å": 1.56, "r²SCAN_force_eV_per_Å": 41.1, "the_projectile's_kinetic_energy_eV": 2.26, "potential_energy_eV": {"r²SCAN": 10.38, "r²SCAN+rVV10": 10.2, "PBEsol": 9.93, "RPBE": 11.04}, "the_methods'_spread": "1.11 eV, which is 7% of the impact's energy"}, "starting_structure": {"about": "36 atoms at and beneath the first contact, relaxed in r²SCAN. All places are in Cartesian Å, with x and y from the aim, and z from the host's top. The line of flight crosses x = y = 0 at z = -0.27.", "cell": [[10.845, 0.0, 0.0], [0.97, 18.19, 0.0], [0.0, 0.0, 25.9]], "r²SCAN_gap_on_these_k-points_eV": 1.95, "atoms": ["N -0.96 1.53 0.00", "N 1.51 -3.02 0.00", "N 1.83 3.04 0.00", "N -3.75 0.01 0.00", "N 4.30 -1.50 0.00", "N -1.29 -4.53 0.00", "Ga -0.09 -0.03 -0.27", "Ga 2.71 1.47 -0.27", "Ga -2.88 -1.56 -0.27", "Ga 2.38 -4.59 -0.27", "Ga -2.56 4.51 -0.27", "Ga 0.15 2.83 -0.81", "Ga -0.18 -3.24 -0.81", "Ga -2.65 1.31 -0.82", "Ga 2.61 -1.72 -0.82", "Ga 2.93 4.34 -0.82", "N -1.09 -1.52 -0.91", "N -0.77 4.54 -0.91", "N 4.49 1.51 -0.91", "N 1.69 0.00 -0.91", "N -3.57 3.03 -0.91", "N -3.89 -3.03 -0.91", "N 0.42 2.28 -2.76", "N 0.10 -3.78 -2.76", "N -2.37 0.77 -2.76", "N 2.89 -2.27 -2.76", "Ga 1.36 0.58 -2.81", "Ga -1.43 -0.93 -2.81", "Ga 4.15 2.10 -2.81", "Ga -1.26 2.06 -3.67", "Ga 1.20 -2.48 -3.67", "Ga 1.53 3.58 -3.67", "Ga -4.06 0.55 -3.67", "N 0.28 -0.76 -3.69", "N 3.07 0.76 -3.69", "N -2.52 -2.27 -3.69"]}, "run_times": ["r²SCAN relaxation in VASP (240 atoms): 4,688 s on 32 vCPUs (Intel Xeon).", "single points of a free atom or molecule in VASP, in several spin states (r²SCAN) (1 atoms): 32 s on 16 vCPUs (AMD EPYC).", "a leg of a r²SCAN trajectory in VASP, 9 runs (241 atoms): 5,332 to 8,448 s each on 32 vCPUs (AMD EPYC, Intel Xeon).", "r²SCAN relaxation in VASP, after an impact (240 atoms): 10,156 s on 32 vCPUs (AMD EPYC).", "single points in VASP (r²SCAN, r²SCAN+rVV10, PBEsol, RPBE), 2 runs (240 to 241 atoms): 1,386 to 2,270 s each on 32 vCPUs (AMD EPYC).", "single points of a free atom or molecule in VASP, in several spin states (r²SCAN, r²SCAN+rVV10, PBEsol, RPBE) (1 atoms): 54 s on 16 vCPUs (AMD EPYC).", "r²SCAN single point in VASP, with Bader's charges by critic2 (240 atoms): 764 s on 32 vCPUs (Intel Xeon)."]}